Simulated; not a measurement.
{"formula": "GdLuCu2O2S2", "space_group": "P4mm", "property": "magnetocrystalline anisotropy and orbital moments", "method": {"name": "r²SCAN with spin–orbit coupling, in the projected form, by second variation, and then self-consistently", "program": "dft", "known_error": "On insulators of Gd and Eu in our tests, the results that passed our checks missed the measured anisotropy by up to 0.4 meV for each such atom. r²SCAN has no unique form for spins that can tilt. On 60 random magnets with small cells, in the DFT code but with older PAW data and coarser k-meshes, the spin–orbit part in its multicollinear form, which we trust less, differed from the projected form's by a median of 21%, and had the other sign for 6."}, "notes": ["In the calculated order, spins are opposed in all of the Gd–Gd pairs at 3.79 Å and in none at 5.37 Å. The real crystal's pattern can be another.", "A half-filled f shell has next to no orbital moment, so its own anisotropy is small. In our tests on gadolinium and on compounds of it and of europium, the results that passed our checks missed the measured anisotropy by up to 0.4 meV for each such atom in insulators, in r²SCAN, and by up to 1.8 in metals, in PBEsol.", "The anisotropy is for 0 K, and includes the dipolar energy. We haven't tested the orbital moments against measurements.", "The remaining notes are on the crystal's structure and ground state.", "The gap in r²SCAN is typically 20 to 30% too narrow, by our tests.", "r²SCAN can choose the wrong magnetic order, or give one to a crystal that really has none."], "values": {"anisotropy_constant_MJ_per_m3": 0.14, "anisotropy_energy_meV_per_magnetic_atom": 0.11, "easy_axis": "c", "direction_is_clear_of_the_known_error": false, "orbital_moments_μB": {"spins along c": {"Gd": 0.017}, "spins along a": {"Gd": 0.016}}}, "structure": {"cell": {"a": 3.794, "c": 8.34}, "sites": [["Gd", "1a", 0, 0, 0], ["Lu", "1b", 0.5, 0.5, 0.2748], ["Cu", "2c", 0.5, 0, 0.6366], ["O", "2c", 0.5, 0, 0.1464], ["S", "1a", 0, 0, 0.465], ["S", "1b", 0.5, 0.5, 0.8146]], "relaxed_in": "r²SCAN", "starting_structure": "a calculated one from the Open Quantum Materials Database"}, "ground_state": {"method": "r²SCAN", "program": "dft", "energy_above_hull_meV_per_atom": 42, "magnetic_order": "antiferromagnetic"}, "notes_on_the_results": {"notes": ["Spin–orbit coupling is added to the collinear state by second variation, and then self-consistently. In r²SCAN the spin moments within atomic spheres are Gd ±6.83 μB. Without spin–orbit coupling, and on a rough k-mesh, the gap is about 1.8 eV. With the coupling, the narrowest in the self-consistent runs is 1.79 eV.", "The easy axis comes out as c. Spins at right angles to it, along a, cost 0.107 meV per magnetic atom more, so K = 0.143 MJ/m³. K is less than semilocal functionals can miss by for half-filled f shells, so which direction is easier isn't settled.", "In meV per magnetic atom, the energy along a less that along c is made of +0.014 from spin–orbit coupling in second variation, −0.002 from making it self-consistent and +0.095 from the dipolar fields between the atoms (without a sample's shape). Half the change in each element's spin–orbit energy is Gd −0.006, Lu −0.003, Cu −0.001, O +0.005, S +0.000. That splits what two elements cause together equally between them, and would add up to the first part if second order were exact. Here the shares add up to −0.005, which is far from it, so they are at best a rough guide to which element causes the anisotropy.", "Orbital moments are means over a site's atoms, projected on orthogonalised (Löwdin) atomic orbitals, in second variation, and positive where parallel to the atom's spin.", "The dipolar part is summed over the spin density of the run without spin–orbit coupling. It leaves out each atom's field on itself, taking an atom to be all the points that lie nearest to it. With touching spheres as the atoms, it would be +0.096 meV per magnetic atom, in place of +0.095.", "In its projected form, r²SCAN sees the spin density only along the direction that is being tested, so a tilt of the spins away from that direction has no exchange field.", "The finest k-mesh has 600 points, with a smearing of 0.05 eV. The directions are compared by their free energies at that smearing. The PAW data and the cutoff, of 594 eV, are the defaults of the DFT code."]}, "run_times": {"this_property": ["r²SCAN single point (16 atoms, 75 k-points, spin-polarised): 7 s on 16 vCPUs (Intel Xeon).", "NumPy and SciPy, dipolar sum over the spin density: 3 s on 16 vCPUs (Intel Xeon).", "r²SCAN single point with force-theorem magnetic anisotropy, continued from the converged state (16 atoms, 75 k-points, 600-point k-mesh for the non-self-consistent bands, spin-polarised): 66 s on 16 vCPUs (Intel Xeon).", "r²SCAN+SOC single point, 2 runs (16 atoms, 600 k-points, non-collinear): 93 s to 2.3 min each on 16 vCPUs (Intel Xeon).", "Together these used 81 vCPU-minutes."]}}